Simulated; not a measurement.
{"formula": "Y2OS2", "space_group": "P2_1/c", "property": "point defect", "of": {"defect": "F on O's site"}, "method": {"name": "DD-RSH-CAM supercell at one k-point, with the atoms held where r²SCAN left them after a search in PBEsol, and corrected for its size", "program": "VASP 6.6.1, with our DFT code for the band gap and the permittivities, and pydefect 0.10.1 for the correction", "known_error": "Seventeen donors' levels were 0.19 eV from measured ones on average, but the six deeper than 0.1 eV were 0.4 off and the worst 1.7."}, "notes": ["Charges from +1 to −1 were calculated, in a supercell of 60 atoms whose images lie 9.7 Å apart. There, at one mean-value k-point, away from Γ, VASP relaxed ten defect structures with PBEsol, and then, with r²SCAN, the best at each charge that the defect held. A relaxation stops, often at its first step in the second functional, once it is predicted to gain under 4 meV more in the first or 8 meV in the second, and that gain is counted. One that runs out of steps may have up to 50 meV left. The size correction (after Kumagai and Oba) uses a static permittivity of 15.8 to 17.3 by axis.", "The remaining notes are on the crystal's structure and ground state.", "The gap in r²SCAN is typically 20 to 30% too narrow, by our tests."], "caution": "Some of these results are doubtful; see the notes after them.", "values": {"stable_charges": null, "transition_levels": null}, "structure": {"cell": {"a": 8.282, "b": 6.89, "c": 6.866, "beta": 99.48}, "sites": [["Y", "4e", 0.0757, 0.1444, 0.3217], ["Y", "4e", 0.3612, 0.5541, 0.2497], ["O", "4e", 0.1166, 0.0872, 0.6494], ["S", "4e", 0.1801, 0.6335, 0.5758], ["S", "4e", 0.4241, 0.2234, 0.4694]], "relaxed_in": "r²SCAN", "starting_structure": "a measured one from the Crystallography Open Database"}, "ground_state": {"method": "r²SCAN", "program": "our DFT code", "energy_above_hull_meV_per_atom": 11, "magnetic_order": "none"}, "notes_on_the_results": {"notes": ["VASP then ran DD-RSH-CAM on two of the defect's structures and on the perfect cell, with the atoms held. Those are the states that were stable in r²SCAN or might become so, and the hybrid hasn't tested any other charge. The valence-band top is the perfect cell's highest level, moved by r²SCAN's step from its k-point to the true top, and the gap of 4.0 eV is DD-RSH-CAM's by our DFT code. DD-RSH-CAM's share of exact exchange falls from 100% at short range to 18% at long range, which is the inverse of the crystal's electronic permittivity, and is half way between at 0.4 Å.", "Its levels in DD-RSH-CAM aren't settled, since at a charge of 0 a carrier has a wide orbital, which in so small a cell gains up to 0.3 eV too much by exchange with itself.", "Counting from the valence-band top, the study from r²SCAN's energies, in HSE06's gap of 3.6 eV, has (+1/0) at 3.18 eV. That puts (+1/0) 0.40 eV below HSE06's conduction-band bottom. That study's energy at a charge of 0 isn't plain r²SCAN's, whose self-interaction tends to spread a carrier. The trapped electron's energy is taken from its orbital, as calculated in the same structure without that carrier. Not all of that study's levels are settled.", "These further numbers aren't settled. By DD-RSH-CAM's own states, at +1 and 0, (+1/0) lies 0.40 eV below the conduction-band bottom. The energy of so spread an electron depends on the cell. At its one k-point, the perfect crystal's lowest empty level lies 0.09 eV above the conduction-band bottom, and the electron gains up to 0.30 eV by exchange with itself."]}, "run_times": {"this_property": ["Our DFT code, r²SCAN DFPT permittivity and Born charges with their ground state (20 atoms, 24 k-points, further k-points of its own for the field's response): 24 s on 16 vCPUs (AMD EPYC).", "Our DFT code, RPA@r²SCAN dielectric matrix at one q-point with its ground state (20 atoms, 2 k-points, 1,612 empty bands, 150 eV screening cutoff): 54 s on 16 vCPUs (AMD EPYC).", "Our DFT code, DD-RSH-CAM single point (20 atoms, 24 k-points): 2.0 min on 16 vCPUs (AMD EPYC).", "Our DFT code, DD-RSH-CAM's screened stand-in single point with band energies (20 atoms, 24 k-points, bands at 1 k-point): 2.9 min on 16 vCPUs (AMD EPYC).", "Our DFT code, r²SCAN single point (20 atoms, 24 k-points): 11 s on 4 vCPUs (AMD EPYC).", "Our DFT code, HSE06 single point with band energies (20 atoms, 24 k-points, bands at 1 k-point): 1.8 min on 16 vCPUs (AMD EPYC).", "Our DFT code, r²SCAN single point with band energies (20 atoms, 54 k-points, bands at 4 k-points): 18 s on 4 vCPUs (AMD EPYC).", "Our DFT code, r²SCAN DFPT Γ-point phonons, permittivity and Born charges with their ground state (20 atoms, 24 k-points, further k-points of its own for the field's response): 55 s on 16 vCPUs (AMD EPYC).", "pydefect, finite-size charge corrections, 13 runs: 2 to 4 s each on 4 vCPUs, summing to 33 s.", "Its runs, timed or not, include those on the perfect crystal, and the semilocal search for the defect's structures."]}}